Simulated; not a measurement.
{"formula": "OsO4", "space_group": "C2/c", "property": "relaxed structure and ground state", "method": {"name": "r²SCANh", "program": "dft", "in_general": "The crystal is relaxed with density functional theory in a plane-wave PAW code, using r²SCANh, a hybrid of r²SCAN with a tenth of exact exchange, with spin. DFT starts from a learned potential's guess (PET-MAD or PET-OMat) where that lies near the starting structure, and from the starting structure too where the guess goes far. A few collinear magnetic orders are tried wherever a moment survives, and the relaxation keeps the starting symmetry unless such an order lowers it. All this is at 0 K, for perfectly ordered crystals, without zero-point energy, spin–orbit coupling, a Hubbard U or long-range dispersion forces. Here r²SCAN relaxes each crystal first and searches its magnetic orders. r²SCANh then relaxes it again on a coarser k-mesh, and its energy is corrected to the usual mesh by the change that r²SCAN shows between the two. That leaves an error of about 2 meV per atom in an insulator, and up to 20 in a metal. Where both functionals give a crystal no moments and a gap of over 0.15 eV, and r²SCAN shows that the coarser mesh displaces its structure, that is corrected in the same way.", "caveats": ["An early structure has it in C2. This is the later one, in C2/c."]}, "structure": {"cell": {"a": 9.423, "b": 4.478, "c": 8.572, "beta": 116.51}, "sites": [["Os", "4e", 0, 0.2465, 0.25], ["O", "8f", 0.1144, 0.028, 0.4209], ["O", "8f", 0.1165, 0.4649, 0.1946]], "relaxed_in": "r²SCANh", "starting_structure": "a calculated one from the Materials Project", "before_relaxation": {"space_group": "C2/c", "cell": {"a": 9.322, "b": 4.436, "c": 8.466, "beta": 116.43}, "sites": [["Os", "4e", 0, 0.2467, 0.25], ["O", "8f", 0.1172, 0.0232, 0.4252], ["O", "8f", 0.1192, 0.47, 0.1927]]}}, "values": {"volume_Å3_per_atom": 16.18, "density_g_per_cm3": 5.22, "formation_energy_eV_per_atom": -0.925, "band_gap_eV": 4.62, "least_direct_gap_eV": 4.67, "magnetic_order": "none"}, "notes_on_the_results": {"notes": ["Relaxed OsO₄: space group C2/c, 10 atoms in the primitive cell, 16.18 Å³ per atom, 5.22 g/cm³", "Neighbours: Os has 4 O at 1.69 Å [OsO₄ tetrahedron]. O1 has 1 Os at 1.69 Å. O2 has 1 Os at 1.69 Å.", "The strongest bonds, judged by their lengths, form separate OsO₄ groups, and the shortest contact between those is O–O at 3.03 Å.", "Formation energy: −0.925 eV per atom, from hcp Os (space group P6_3/mmc) and O₂ molecules.", "Magnetism: no moments.", "r²SCAN had relaxed the crystal to 16.14 Å³ per atom.", "Band gap (r²SCANh): 4.62 eV, indirect, from the zone-boundary point k = (0.5, 0.5, −0.5) to the zone-boundary point k = (1, 0, 0). The least direct gap is 4.67 eV, at the zone-boundary point k = (1, 0, 0). On this structure r²SCAN's gap is 3.84 eV, and its least direct gap is 3.89 eV. Here k is in the reciprocal axes of the conventional cell."]}, "run_times": {"this_calculation": ["r²SCAN single point, 3 runs (10 atoms): from 4 s (25 k-points) to 8 s (240 k-points) on 4 vCPUs (Intel Xeon), summing to 20 s.", "r²SCAN relaxation (10 atoms, 64 k-points, 8 steps): 22 s on 4 vCPUs (Intel Xeon).", "r²SCAN relaxation (10 atoms, 240 k-points, 2 steps): 6 s on 16 vCPUs (AMD EPYC).", "r²SCANh relaxation (10 atoms, 25 k-points, 5 steps): 28 s on 16 vCPUs (Intel Xeon).", "r²SCAN single point with band energies (10 atoms, 64 k-points, bands at 141 k-points): 8 s on 16 vCPUs (AMD EPYC).", "r²SCAN single point with band energies, 2 runs (10 atoms, 64 k-points): 5 s (bands at 34 k-points) and 7 s (bands at 66 k-points) on 4 vCPUs (Intel Xeon).", "r²SCANh single point with band energies (10 atoms, 30 k-points, bands at 4 k-points): 10 s on 16 vCPUs (AMD EPYC).", "Together these used 17 vCPU-minutes."]}}